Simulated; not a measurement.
{"formula": "Y3Ru2Ge3", "space_group": "Cmcm", "property": "Mössbauer parameters", "of": {"nucleus": "99Ru"}, "method": {"name": "r²SCAN", "program": "dft", "known_error": "In our tests its isomer shifts missed 11 measured ones by 0.06 mm/s on average, of a range of 1.9."}, "notes": ["The parameters are for atoms at rest. Velocities are for the γ ray of 89.4 keV. The coupling is eQVzz, for the excited level's tabulated quadrupole moment Q of +231 mb (Stone, IAEA, INDC(NDS)-0833, 2021).", "The isomer shift is against Ru metal, from the density at the nucleus by a straight line that is fitted to the measured shifts of 11 sites. Four of those are complex ions, which we calculated in salts of our own choice. We haven't compared this nucleus's calculated couplings with measured ones."], "values": {"sites": {"Ru": {"isomer_shift_mm_per_s": -0.39, "quadrupole_coupling_mm_per_s": -0.44, "Vzz_1e21_V_per_m2": -5.65, "asymmetry": 0.59, "Vzz_axis": "at 62° to its shortest bond (to Ge)"}}}, "structure": {"cell": {"a": 4.248, "b": 10.845, "c": 13.95}, "sites": [["Y", "4c", 0, 0.1457, 0.25], ["Y", "8f", 0, 0.4208, 0.1125], ["Ru", "8f", 0, 0.2863, 0.5819], ["Ge", "4c", 0, 0.8345, 0.25], ["Ge", "8f", 0, 0.1181, 0.0406]], "relaxed_in": "r²SCAN", "starting_structure": "a calculated one from the Open Quantum Materials Database"}, "ground_state": {"method": "r²SCAN", "program": "dft", "energy_above_hull_meV_per_atom": 5, "magnetic_order": "none"}, "notes_on_the_results": {"notes": ["By Löwdin's projections, Ru's d orbitals hold 7.49 electrons, and dxy + dx²−y² − (dxz + dyz)/2 − dz² is −0.12, with z along the axis of Vzz. These counts move charge from anions to cations, so they compare only between sites with like neighbours, and to about 0.03 electron. A positive imbalance makes Vzz more positive, but uneven p orbitals, which aren't counted, often outweigh it."]}, "run_times": {"this_property": ["r²SCAN single point with electric field gradients, 2 runs (16 atoms): 12 s (288 k-points) and 23 s (648 k-points) on 16 vCPUs (AMD EPYC).", "r²SCAN single point (16 atoms, 288 k-points): 18 s on 16 vCPUs (AMD EPYC).", "Together these used 14 vCPU-minutes."]}}